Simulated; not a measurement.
{"formula": "TiPN3", "space_group": "Amm2", "property": "Bader charges", "method": {"name": "r²SCAN, with Bader's analysis of the density", "program": "our DFT code", "known_error": "In our tests on over 100 crystals, our DFT code's and VASP's mean charges of an element differed by 0.01 e in the median, and by about 0.3 e at most, in perchlorates, where our DFT code's match a calculation with all the electrons."}, "notes": ["Sites are numbered by element in the order of the structure's list, and are given only where an element's atoms differ by 0.05 e or more.", "A Bader charge is not an oxidation state: in a salt it's usually smaller, and in an alloy it also counts how the atoms share the space.", "Our own script averages the atoms' charges, and gives any maximum of the density on a bond between two like atoms of a non-metal or metalloid to those atoms."], "caution": "The crystal's structure or ground state is in some doubt; see the notes after the results.", "structure": {"cell": {"a": 2.825, "b": 5.312, "c": 8.491}, "sites": [["Ti", "2a", 0, 0, 0], ["P", "2b", 0.5, 0, 0.3471], ["N", "2a", 0, 0, 0.2353], ["N", "4e", 0.5, 0.2452, 0.9485]], "relaxed_in": "r²SCAN", "starting_structure": "a calculated one from the Alexandria database"}, "values": {"mean_charges_e": {"Ti": 2.14, "P": 3.57, "N": -1.91}, "charges_of_unlike_sites_e": {"N1": -2.03, "N2": -1.84}, "mean_basin_volumes_Å3": {"Ti": 8.1, "P": 3.7, "N": 16.6}}, "ground_state": {"method": "r²SCAN", "program": "our DFT code", "energy_above_hull_meV_per_atom": 124, "magnetic_order": "none"}, "notes_on_the_results": {"notes": ["The basins leave out 3% of the cell, where the density is under 0.001 electrons per bohr³.", "The remaining notes are on the crystal's structure and ground state.", "The crystal lies 124 meV per atom above another structure of this formula, one from our own calculations in space group C2/c.", "At its size, the gap in r²SCAN is typically 20 to 40% too narrow, by our tests, and can be under half the real one."]}, "run_times": {"this_property": ["Our DFT code, r²SCAN single point with Bader charges (5 atoms, 600 k-points): 15 s on 4 vCPUs (AMD EPYC)."]}}